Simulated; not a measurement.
{"formula": "Ba3GdFe2O9", "space_group": "P3m1", "property": "refractive index and optical absorption", "method": {"name": "r²SCAN+U by independent particles, moved to HSE06's gap, without excitons, local fields, phonons or spin–orbit coupling", "program": "dft", "known_error": "We have no test on magnets, and in our tests on 54 other crystals with direct gaps over 1.2 eV, it missed the refractive index measured below the gap by 3% on average."}, "notes": ["HSE06 can hold up moments and open a false gap in a compound that is really a metal, as many with one d electron or a mixed valence are.", "The onsets share the error of HSE06's gap. In our tests on 44 magnetic insulators of 3d metals, HSE06 missed the measured gap, mostly an edge of absorption, by 0.7 eV on average, and was usually too wide.", "Coordinates of k are in the reciprocal axes of the conventional cell.", "The remaining notes are on the crystal's structure and ground state.", "In our tests on oxides, the gap in r²SCAN with a U missed measured ones by 0.5 eV on average, and was about as often too wide as too narrow.", "r²SCAN+U can choose the wrong magnetic order, or give one to a crystal that really has none."], "caution": "Some of these results are doubtful; see the notes after them.", "values": {"refractive_index_at_long_wavelengths": 3.24, "electronic_permittivity": 10.5, "refractive_index_at_589_nm": 2.49, "refractive_index_at_589_nm_by_polarisation": {"across c": 2.41, "along c": 2.66}, "birefringence_at_long_wavelengths": 0.032, "birefringence_at_589_nm": 0.251, "abbe_number": null, "onset_of_direct_absorption_at_1_per_μm_eV": 0.93, "onset_above_band_gap_eV": 0.03, "onset_of_direct_absorption_at_10_per_μm_eV": 0.94, "direct_absorption_at_589_nm_per_μm": 9.0, "efficiency_of_an_ideal_solar_cell_0.5_μm_thick_by_direct_absorption_percent": 26.3}, "structure": {"cell": {"a": 5.84, "c": 14.449}, "sites": [["Ba", "1a", 0, 0, 0], ["Ba", "1a", 0, 0, 0.4988], ["Ba", "1b", "1/3", "2/3", 0.1508], ["Ba", "1b", "1/3", "2/3", 0.8541], ["Ba", "1c", "2/3", "1/3", 0.3417], ["Ba", "1c", "2/3", "1/3", 0.6595], ["Gd", "1a", 0, 0, 0.2484], ["Gd", "1a", 0, 0, 0.7495], ["Fe", "1b", "1/3", "2/3", 0.409], ["Fe", "1b", "1/3", "2/3", 0.5891], ["Fe", "1c", "2/3", "1/3", 0.0905], ["Fe", "1c", "2/3", "1/3", 0.907], ["O", "3d", 0.1797, 0.8203, 0.6554], ["O", "3d", 0.1807, 0.8193, 0.3423], ["O", "3d", 0.4763, 0.5237, 0.4963], ["O", "3d", 0.5202, 0.4798, 0.0102], ["O", "3d", 0.8187, 0.1813, 0.1637], ["O", "3d", 0.8269, 0.1731, 0.8383]], "relaxed_in": "r²SCAN+U (U = 2.5 eV on Fe)", "starting_structure": "a guess, made by putting other elements into another crystal's structure, and relaxing or resizing it with learned potentials"}, "ground_state": {"method": "r²SCAN+U", "program": "dft", "energy_above_hull_meV_per_atom": 11, "magnetic_order": "ferrimagnetic"}, "notes_on_the_results": {"notes": ["Every transition is moved up by 0.50 eV, which makes the least direct gap 0.93 eV, as in HSE06. The band gap in HSE06 is 0.90 eV, and without phonons nothing is absorbed between the two.", "The transition across r²SCAN+U's least direct gap, at a point near k = (0.17, 0.17, 0), is weak: its Kane energy 2|p|²/m is 0.17 eV, as a mean over polarisations (0.25 across c and 0.01 along c). No transition at that point up to 3.0 eV higher has a mean Kane energy of 1 eV. But absorption is strong just above that gap, so the transition across the least direct gap doesn't describe the edge.", "Up to 8 eV, the mean ε₂, smoothed by 0.1 eV, has peaks of 18 at 1.1 eV, 4.5 at 2.9 eV, 4.6 at 4.5 eV and 4.1 at 5.2 eV.", "Light of 589 nm lies above the direct gap, so the index there is the real part of a complex one, which we haven't tested and which can change fast with the wavelength. The mean index rises by 0.1181 from 656 to 486 nm, for an Abbe number of 12.7, which doesn't count, since the crystal absorbs at or near those wavelengths.", "Sunlight (AM1.5G) offers 52.1 mA/cm² above the band gap of 0.90 eV, of which a film 500 nm thick on a mirror, with no reflection at its front, absorbs 46.8. With only the radiative loss of a perfect absorber with that gap, a film's efficiency would be 26.3%. That is as uncertain as the absorption near the edge.", "The shift exceeds the gap that it corrects, so the strength of the absorption near the edge is uncertain. Where that absorption is strong, the index is uncertain too, even at long wavelengths. In a magnet one shift for all transitions is crude, and those within an ion's own shell, which colour many such crystals, are missing. r²SCAN+U misplaces the f levels of Gd, so the transitions from or to them are unreliable.", "The remaining notes are on the crystal's structure and ground state.", "The crystal's relaxation began in space group P6_3/mmc with 30 atoms in the primitive cell, and didn't keep that symmetry.", "Against the structure on which the magnetic orders were first compared, the lowest one's relaxation shifts atoms by up to 0.14 Å."]}, "run_times": {"this_property": ["HSE06 single point with band energies, 2 runs (30 atoms, 36 k-points, bands at 6 k-points, spin-polarised): 2.5 to 5.1 min each on 32 vCPUs (Intel Xeon).", "PBEsol+U single point, 6 runs (30 atoms, 9 k-points, spin-polarised): 37 to 80 s each on 4 vCPUs (Intel Xeon), summing to 6.5 min.", "PBEsol+U search for the lowest filling of the orbitals (30 atoms, 9 k-points, spin-polarised, light settings): 80 s on 4 vCPUs (Intel Xeon).", "r²SCAN+U single point with independent-particle optics (30 atoms, 144 k-points, 307 bands, k·p interpolation between the k-points, spin-polarised): 4.3 min on 16 vCPUs (Intel Xeon).", "r²SCAN+U single point with independent-particle optics (30 atoms, 144 k-points, 1 k-point for the optics, 109 empty bands, spin-polarised): 4.3 min on 16 vCPUs (Intel Xeon).", "Together these used 6.9 vCPU-hours."]}}